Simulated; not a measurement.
{"formula": "CaGa2Se4", "space_group": "I422", "property": "point defect", "of": {"defect": "Si on Ga's site"}, "method": {"name": "HSE06 supercell at one k-point, with the atoms held where r²SCAN+rVV10 left them after a search in PBEsol, and corrected for its size", "program": "VASP 6.6.1, with our DFT code for the band gap and the permittivities, and pydefect 0.10.1 for the correction"}, "notes": ["Charges from +1 to −1 were calculated, in a supercell of 56 atoms whose images lie 12.3 Å apart. There, at one mean-value k-point, away from Γ, VASP relaxed eleven defect structures with PBEsol, and then, with r²SCAN+rVV10, the best at each charge that the defect held. A relaxation stops, often at its first step in the second functional, once it is predicted to gain under 4 meV more in the first or 8 meV in the second, and that gain is counted. One that runs out of steps may have up to 50 meV left. The size correction (after Kumagai and Oba) uses a static permittivity of 11.6 to 18.2 by axis.", "Only the nearest neighbours are listed, so longer bonds may be left out.", "The remaining notes are on the crystal's structure and ground state.", "The gap in r²SCAN+rVV10 is typically 20 to 30% too narrow, by our tests."], "caution": "Some of these results are doubtful; see the notes after them.", "structure": {"cell": {"a": 7.487, "c": 6.196}, "sites": [["Ca", "2a", 0, 0, 0], ["Ga", "4c", 0, 0.5, 0], ["Se", "8j", 0.1749, 0.6749, 0.25]], "relaxed_in": "r²SCAN+rVV10", "starting_structure": "a calculated one from the Alexandria database"}, "values": {"host_band_gap_eV": 2.63, "stable_charges": null, "transition_levels": [{"charges": "+1/-1", "above_valence_band_eV": null, "below_conduction_band_eV": null}]}, "ground_state": {"method": "r²SCAN+rVV10", "program": "our DFT code", "energy_above_hull_meV_per_atom": 34, "magnetic_order": "none"}, "notes_on_the_results": {"notes": ["VASP then ran HSE06 on two of the defect's structures and on the perfect cell, with the atoms held. Those are the states that were stable in r²SCAN or might become so, and the hybrid hasn't tested any other charge. The valence-band top is the perfect cell's highest level, moved by r²SCAN's step from its k-point to the true top, and the gap of 2.6 eV is HSE06's by our DFT code.", "As the Fermi level rises through the gap, the defect's charge seems to go from +1 to −1. (+1/−1) isn't settled: at a charge of 0, the search for a trapped electron found only one that has at most a quarter of its orbital on any one atom, and whose depth this method can't give. Whatever that state's energy, the charges +1 and −1 cross 2.50 eV above the valence-band top and 0.13 eV below the conduction-band bottom, so the donor level is at least that deep. The charge of −1 may not be stable at all, since the state at a charge of 0 may lie lower.", "Counting from the valence-band top, the study from r²SCAN+rVV10's energies, in the same gap, has (+1/−1) unsettled at 2.37 eV.", "At a charge of +1, it has 4 Se at 2.29 Å, where Ga had 4 Se at 2.41 Å. At a charge of −1, it has 4 Se at 2.44 to 2.65 Å, where Ga had 4 Se at 2.41 Å, and lies 0.5 Å off the site.", "HSE06 often makes so wide a gap too narrow, by a few tenths of an eV or, in the widest, by over 2 eV, so levels may lie further from one edge or both than is given, and one just inside the true gap may be missed.", "The remaining notes are on the crystal's structure and ground state.", "The crystal lies 34 meV per atom above another structure of this formula, a measured one (COD 1537523) in space group Fddd."], "on_the_method": {"known_error": "Twenty donors' levels were 0.13 eV from measured ones on average, but the eight deeper than 0.1 eV were 0.3 off and the worst 1.2."}}, "run_times": {"this_property": ["Our DFT code, r²SCAN single point, 2 runs (7 atoms): 6 s (45 k-points) and 11 s (6×6×6 k-mesh) on 4 vCPUs (AMD EPYC).", "Our DFT code, r²SCAN single point with band energies, 4 runs (7 atoms): from 4 s (5×5×5 k-mesh, bands at 4 k-points) to 14 s (45 k-points, bands at 61 k-points) on 4 vCPUs (AMD EPYC), summing to 35 s.", "Our DFT code, HSE06 single point with band energies (7 atoms, 45 k-points, bands at 6 k-points): 69 s on 16 vCPUs (Intel Xeon).", "Our DFT code, r²SCAN DFPT Γ-point phonons, permittivity and Born charges with their ground state (7 atoms, 5×5×5 k-mesh, further k-points of its own for the field's response): 53 s on 16 vCPUs (Intel Xeon).", "pydefect, finite-size charge corrections, 16 runs: 2 to 4 s each on 4 vCPUs, summing to 49 s.", "Its runs, timed or not, include those on the perfect crystal, and the semilocal search for the defect's structures."]}}